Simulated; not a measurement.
{"formula": "Cs3PdPb4", "space_group": "Pmmn", "property": "electric field gradients and quadrupole couplings", "method": {"name": "r²SCAN", "program": "our DFT code", "known_error": "In our tests on 74 crystals, 83 quadrupole couplings of various elements lay typically 10% from the measured ones, and within 25% four times in five, though small ones can be far off."}, "notes": ["The gradients are for atoms at rest. Vzz is the tensor's principal value of largest size. A coupling is the size of eQVzz/h, for the isotope's tabulated quadrupole moment Q (Stone, IAEA, INDC(NDS)-0833, 2021). A site's number counts its element's sites in the structure's order.", "Spin–orbit coupling is left out, which can move the gradients at and beside Pb. In our tests it moved some heavy elements' by next to nothing, and Bi's in Bi₂Se₃ by over half.", "The gradient at Pd is what is left of large parts that cancel. In our repeats of gradients over 0.3 × 10²¹ V/m² that passed our other checks, our DFT code's and VASP's sizes differed by over a quarter at 3 of 36 sites of Pd and 12 of 55 of Pt.", "We haven't compared a gradient at Pb1 and Pb2 with measurement, so the known error doesn't cover it."], "caution": "Some of these results are doubtful; see the notes after them.", "structure": {"origin_choice": 2, "cell": {"a": 7.762, "b": 14.475, "c": 6.393}, "sites": [["Cs", "2a", 0.25, 0.25, 0.0419], ["Cs", "4e", 0.25, 0.0127, 0.6584], ["Pd", "2b", 0.25, 0.75, 0.8169], ["Pb", "4e", 0.25, 0.6331, 0.1552], ["Pb", "4f", 0.5367, 0.25, 0.5322]], "relaxed_in": "r²SCAN", "starting_structure": "a calculated one from the Alexandria database"}, "values": {"sites": {"Cs1": {"Vzz_1e21_V_per_m2": 12.2, "asymmetry": 0.84, "Vzz_axis": "along b", "isotope": "133Cs", "quadrupole_coupling_size_MHz": 1.02, "highest_NQR_line_MHz": 0.201}, "Cs2": {"Vzz_1e21_V_per_m2": -6.54, "asymmetry": 0.12, "Vzz_axis": "towards a neighbouring Pd", "isotope": "133Cs", "quadrupole_coupling_size_MHz": 0.543, "highest_NQR_line_MHz": 0.116}, "Pd": {"Vzz_1e21_V_per_m2": -3.55, "asymmetry": 0.52, "isotope": "105Pd", "quadrupole_coupling_size_MHz": 56.7, "highest_NQR_line_MHz": 16.2}, "Pb1": {"Vzz_1e21_V_per_m2": -11.2, "asymmetry": 0.64}, "Pb2": {"Vzz_1e21_V_per_m2": -16.1, "asymmetry": 0.92}}}, "ground_state": {"method": "r²SCAN", "program": "our DFT code", "energy_above_hull_meV_per_atom": 43, "magnetic_order": "none"}, "notes_on_the_results": {"notes": ["At Pd, Pb1 and Pb2, a coarser mesh of k-points may change the gradient by up to a quarter, or by 0.04 × 10²¹ V/m² where it is small.", "Where the asymmetry is near 1, Vzz's sign and axis say little.", "The remaining notes are on the crystal's structure and ground state.", "Spin–orbit coupling takes the ground state's density of states at the Fermi level from 0.28 to 0.40 per eV per atom."]}, "run_times": {"this_property": ["Our DFT code, r²SCAN single point with electric field gradients, 2 runs (16 atoms): 30 s (120 k-points) and 49 s (252 k-points) on 16 vCPUs (Intel Xeon)."]}}